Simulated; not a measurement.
{"formula": "C14H10IN", "space_group": "Cc", "property": "relaxed structure and formation energy", "method": {"name": "r²SCAN+rVV10", "program": "dft", "known_error": "On molecular and organic crystals with hydrogen in our tests, none with a Hubbard U, it put 14 formation energies 0.1 eV per atom below their measured enthalpies, and made volumes 5% too small, on average. Its competing phases and elements may have used any of our builds. Put on one zero, their energies agreed within 0.13 meV per atom in nine of ten, but about one magnetic run in fifty ended in another state."}, "notes": ["A learned potential took the relaxation's first steps, and DFT finished it. No distortion of lower symmetry was looked for, except any that an order of spins or orbitals brings, so the crystal may be unstable against one.", "The values with spin–orbit coupling rest on a further run, with no atom moved. All the others leave it out.", "The hull is built from a list of measured and predicted phases of these elements, in the same method. Most of those were relaxed by a learned potential and then loosely by DFT, which in a few left the potential's cell as it was.", "The formation energy leaves out zero-point energy, which matters with so much hydrogen.", "The cohesive energy is relative to free atoms, and not to free molecules.", "An organic compound can lie far above the hull and still keep, since its bonds change only over high barriers.", "The groups are judged by their atoms' distances, and leave out bonds to metals.", "A label such as C1 counts that element's sites, in the structure's order.", "The formation energy is relative to graphite, H₂ molecules, N₂ molecules and solid I₂.", "Our list of phases has no other structure of this formula, so none was compared.", "In a crystal of molecules, the gap in r²SCAN+rVV10 was typically 35 to 45% narrower than by G₀W₀ in our tests."], "structure": {"cell": {"a": 6.982, "b": 20.277, "c": 8.184, "beta": 100.35}, "sites": [["C", "4a", 0, 0.0315, 0], ["C", "4a", 0.024, 0.1441, 0.6544], ["C", "4a", 0.0181, 0.1678, 0.4938], ["C", "4a", 0.0859, 0.0634, 0.1466], ["C", "4a", 0.1903, 0.419, 0.5254], ["C", "4a", 0.2697, 0.1009, 0.3815], ["C", "4a", 0.2766, 0.0624, 0.2449], ["C", "4a", 0.2713, 0.386, 0.67], ["C", "4a", 0.3031, 0.4598, 0.4415], ["C", "4a", 0.3716, 0.2314, 0.0637], ["C", "4a", 0.3784, 0.2545, 0.2245], ["C", "4a", 0.4422, 0.2701, 0.9475], ["C", "4a", 0.4549, 0.3165, 0.27], ["C", "4a", 0.4692, 0.3955, 0.7292], ["H", "4a", 0.0363, 0.413, 0.4763], ["H", "4a", 0.078, 0.0948, 0.6868], ["H", "4a", 0.0874, 0.0006, 0.9343], ["H", "4a", 0.1837, 0.3547, 0.7347], ["H", "4a", 0.2357, 0.4848, 0.3286], ["H", "4a", 0.3115, 0.1831, 0.0286], ["H", "4a", 0.3227, 0.2245, 0.3148], ["H", "4a", 0.4029, 0.0363, 0.22], ["H", "4a", 0.4379, 0.2527, 0.8216], ["H", "4a", 0.4573, 0.3348, 0.3947], ["N", "4a", 0.0851, 0.1275, 0.3736], ["I", "4a", 0.4984, 0.1209, 0.5728]], "relaxed_in": "r²SCAN+rVV10", "before_relaxation": {"source": "a measured one from the Crystallography Open Database", "space_group": "Cc", "cell": {"a": 7.08, "b": 20.666, "c": 8.244, "beta": 100.63}, "sites": [["C", "4a", 0, 0.0318, 0], ["C", "4a", 0.0214, 0.1454, 0.6496], ["C", "4a", 0.0206, 0.1678, 0.4873], ["C", "4a", 0.0841, 0.0632, 0.146], ["C", "4a", 0.1942, 0.4193, 0.5254], ["C", "4a", 0.2688, 0.1009, 0.3789], ["C", "4a", 0.2743, 0.0633, 0.2448], ["C", "4a", 0.2744, 0.3872, 0.668], ["C", "4a", 0.3059, 0.4597, 0.4416], ["C", "4a", 0.3771, 0.2328, 0.0575], ["C", "4a", 0.3821, 0.2552, 0.2159], ["C", "4a", 0.4481, 0.2719, 0.9431], ["C", "4a", 0.4546, 0.3163, 0.2622], ["C", "4a", 0.4699, 0.3968, 0.7269], ["H", "4a", 0.061, 0.4143, 0.4826], ["H", "4a", 0.0686, 0.1033, 0.6807], ["H", "4a", 0.0748, 0.0052, 0.9423], ["H", "4a", 0.1997, 0.3597, 0.7236], ["H", "4a", 0.2465, 0.4813, 0.3436], ["H", "4a", 0.326, 0.1912, 0.0261], ["H", "4a", 0.3356, 0.2287, 0.294], ["H", "4a", 0.3835, 0.0412, 0.2207], ["H", "4a", 0.4458, 0.2565, 0.8342], ["H", "4a", 0.4579, 0.3314, 0.3716], ["N", "4a", 0.0854, 0.1271, 0.3708], ["I", "4a", 0.4941, 0.1221, 0.5681]]}}, "values": {"formation_energy_eV_per_atom": 0.053, "energy_above_hull_meV_per_atom": 243, "cohesive_energy_eV_per_atom": 5.24, "band_gap_eV": 3.4, "gap_is_direct": false, "least_direct_gap_eV": 3.5, "density_g_per_cm3": 1.86, "volume_Å3_per_atom": 10.96, "magnetic_order": "none", "formation_energy_with_spin_orbit_eV_per_atom": 0.054, "band_gap_with_spin_orbit_eV": 3.39, "least_direct_gap_with_spin_orbit_eV": 3.49, "covalent_groups_of_non_metals_per_formula_unit": {"C14H10IN": 1}, "dimensions_of_bonding": 0, "is_polar": true, "nearest_neighbours_Å": {"C–H": 1.08, "C–C": 1.37, "C–N": 1.39, "C–I": 2.07}, "neighbours": {"C1, C2, C5, C7, C8, C9, C10, C11, C12 and C13": "1 H at 1.08 Å and 2 C at 1.37 to 1.43 Å (C–C–C 107 to 122°)", "C3 and C14": "2 C at 1.39 to 1.42 Å and 1 N at 1.39 to 1.42 Å", "C4": "3 C (1 at 1.40, 1 at 1.42 and 1 at 1.43 Å)", "C6": "1 C at 1.37 Å, 1 N at 1.39 Å (C–C–N 111°) and 1 I at 2.07 Å", "H1, H2, H3, H4, H5, H6, H7, H8, H9 and H10": "1 C at 1.08 Å", "N": "3 C (2 at 1.39 and 1 at 1.42 Å)", "I": "1 C at 2.07 Å"}, "lowest_mixture_of_other_formulas": [{"formula": "C", "share_of_atoms": 0.481}, {"formula": "CH4", "space_group": "I-43m", "share_of_atoms": 0.288, "formation_energy_eV_per_atom": -0.258, "structure_is_from": "the Materials Project"}, {"formula": "NH4I", "space_group": "P4/nmm", "share_of_atoms": 0.231, "formation_energy_eV_per_atom": -0.499, "structure_is_from": "the Materials Project"}], "energy_above_that_mixture_meV_per_atom": 243}, "measured": ["Measured at 150 K: a = 7.080 Å, b = 20.666 Å, c = 8.244 Å and β = 100.63° (Beilstein journal of organic chemistry, 2015; COD 1529450). The relaxed volume is 3.9% smaller. In the measured cell, the relaxed fractional coordinates put every atom but H within 0.06 Å of its measured place, and every H within 0.20 Å. A measured place of H is often rough, above all where it was found with X-rays, which hardly see H and put it too near the atom that it is bonded to."], "notes_on_the_results": {"notes": ["The strongest bonds, judged by their lengths, form separate C₁₄H₁₀NI groups, and the shortest contact between those is C–H at 2.50 Å. Between atoms other than H it is C–N at 3.47 Å.", "No moments survive from a start with parallel spins.", "The band gap is indirect, from a point near k = (0.04, 0.11, −0.46) to the zone-boundary point k = (0.5, 0.5, −0.5). The least direct gap lies at a point near k = (0.15, 0, −0.52). Here k is in the reciprocal axes of the conventional cell."]}, "run_times": {"relaxation_and_ground_state": ["The learned potential PET-MAD, first guess at the structure, which DFT may not use (52 atoms): 40 s on 4 vCPUs (AMD EPYC).", "r²SCAN+rVV10 single point (52 atoms, 20 k-points, spin-polarised): 17 s on 16 vCPUs (AMD EPYC).", "r²SCAN+rVV10 single point (52 atoms, 10 k-points): 19 s on 4 vCPUs (AMD EPYC).", "r²SCAN+rVV10 relaxation, 2 runs (52 atoms): 16 s (80 k-points, 2 steps) and 27 s (20 k-points, 10 steps) on 16 vCPUs (AMD EPYC).", "r²SCAN+rVV10 single point with band energies, 3 runs (52 atoms, 20 k-points): from 21 s (bands at 40 k-points) to 34 s (bands at 65 k-points) on 16 vCPUs, summing to 80 s.", "r²SCAN+rVV10+SOC single point with band energies (52 atoms, 10 k-points, bands at 14 k-points): 28 s on 16 vCPUs (AMD EPYC).", "Together these used 49 vCPU-minutes."]}}